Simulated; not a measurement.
{"material": "amorphous Si₇₀La₁₃Zr₁₀P₇ oxide", "nominal_atomic_percent": {"La": 4.38, "O": 66.33, "P": 2.36, "Si": 23.57, "Zr": 3.37}, "how_its_cells_were_made": "The learned potential PET-MAD-S 1.6 cooled 6 melts of about 100 atoms (starting temperature 3900 to 4300 K) at 86 to 94 K/ps, with its pressure corrected to DFT's, to 45% of their starting temperature, and then to 300 K in a few ps. VASP, in r²SCAN+rVV10 without spin, then relaxed each glass's atoms and volume at 0 K. Springs kept the hot anions from pairing. So fast a quench leaves more disorder than a real glass has, and the composition may really crystallise or unmix.", "cell": "Number 5 of 5. One cell's values scatter about the glass's.", "atoms_in_the_cell": {"La": 5, "O": 67, "P": 3, "Si": 23, "Zr": 3}, "structure": {"method": "A learned potential's quench, last relaxed in r²SCAN+rVV10 by our DFT code.", "cubic_cell_side_angstrom": 11.331, "positions_angstrom": {"La": [[10.17, 4.68, 4.87], [1.86, 4.36, 0.58], [10.09, 0.71, 6.99], [5.43, 10.55, 3.24], [9.38, 10.31, 3.76]], "O": [[4.37, 3.62, 0.42], [2.87, 7.7, 8.75], [9.89, 8.22, 3.14], [3.58, 10.03, 7.61], [0.95, 3.09, 9.6], [4.58, 7.77, 6.73], [3.63, 5.76, 10.53], [0.39, 7.03, 4.64], [6.13, 10.38, 7.06], [11.03, 0.58, 4.92], [7.02, 7.41, 10.98], [6.01, 5.95, 7.86], [8.78, 1.57, 2.99], [5.38, 5.93, 1.23], [9.25, 7.6, 9.55], [6.48, 2.25, 0.96], [1.06, 8.29, 2.35], [8.7, 10.04, 7.18], [1.94, 2.0, 4.72], [8.41, 0.93, 5.37], [4.9, 3.3, 2.93], [8.06, 3.32, 4.61], [5.63, 8.01, 2.71], [7.37, 9.77, 4.77], [1.89, 2.25, 0.82], [2.0, 7.72, 11.32], [7.99, 0.39, 11.12], [4.34, 10.84, 5.18], [6.28, 9.89, 11.19], [0.83, 4.23, 5.57], [7.27, 7.99, 6.72], [2.58, 4.55, 2.69], [5.96, 1.53, 9.79], [9.73, 3.08, 7.05], [3.34, 1.96, 9.47], [3.36, 7.14, 2.07], [11.31, 7.21, 7.31], [1.17, 11.03, 10.87], [11.11, 2.68, 3.33], [2.09, 8.32, 6.23], [5.07, 3.51, 8.28], [9.79, 4.55, 9.08], [3.1, 9.78, 1.58], [10.4, 0.99, 9.54], [5.93, 8.41, 8.87], [1.25, 0.74, 8.36], [4.23, 1.05, 1.61], [7.58, 10.48, 2.12], [10.81, 9.2, 5.89], [6.17, 4.87, 10.22], [6.47, 1.35, 3.88], [9.11, 5.49, 6.81], [4.68, 1.08, 7.41], [10.86, 4.61, 0.19], [9.28, 4.16, 2.21], [10.27, 2.05, 0.86], [8.25, 2.82, 10.39], [4.73, 5.81, 3.63], [4.44, 8.15, 10.91], [11.07, 5.95, 2.43], [3.51, 4.02, 5.16], [2.3, 2.86, 7.23], [11.08, 9.97, 8.76], [7.6, 3.92, 8.05], [8.84, 9.2, 0.21], [9.14, 6.54, 0.74], [1.07, 0.37, 2.74]], "P": [[9.1, 4.31, 7.76], [7.82, 1.87, 4.3], [4.83, 6.79, 2.45]], "Si": [[6.23, 4.56, 8.6], [3.2, 7.36, 10.28], [3.86, 4.36, 3.61], [10.02, 5.34, 1.32], [5.94, 8.49, 10.47], [1.93, 2.22, 8.66], [9.84, 2.59, 2.27], [5.96, 7.51, 7.53], [4.64, 10.94, 6.74], [7.16, 1.76, 10.88], [3.25, 8.47, 7.33], [11.25, 7.45, 3.12], [0.68, 1.39, 3.93], [0.53, 7.97, 5.98], [4.99, 2.48, 1.54], [0.35, 11.28, 9.53], [4.8, 1.97, 8.74], [7.35, 9.62, 6.36], [2.13, 3.32, 5.68], [2.41, 8.35, 1.48], [4.96, 5.05, 11.25], [8.63, 7.66, 11.02], [7.7, 10.33, 0.54]], "Zr": [[10.26, 2.89, 10.33], [2.23, 0.42, 1.12], [9.98, 8.53, 7.95]]}}, "density": {"method": "The volume that VASP's r²SCAN+rVV10 gave after the learned potential's quench.", "known_error": "It was 4% from the measured density (root mean square) in 45 oxide glasses and dense films.", "g_per_cm3": 3.17}, "thermal_conductivity": {"method": "Calculated by the harmonic theory of Allen and Feldman, in r²SCAN+rVV10 without spin, by our plane-wave PAW DFT code. That relaxed the cell's atoms again at its volume, to 0.003 eV/Å, and found its force constants by perturbation theory, at 500 eV and Γ. They were interpolated to 4×4×4 wavevectors, with the long-ranged forces of the Born charges. A mode's diffusivity sums its couplings to the others by the heat flux, and we gave that sum's delta function a Gaussian's standard deviation of 1.4 meV, which is four spacings of the lower half of the modes. The modes have Bose–Einstein statistics, and the structure is frozen at every temperature. Anharmonicity, the long free paths of sound waves, any electrons' heat and a film's interfaces are left out.", "known_error": "It usually reads low, and it failed its check on films. For about 55 bulk oxide glasses at room temperature, it gave a median 0.8 of the measured value, and 0.65 to 1.1 for eight in ten. About a quarter of those were measured as diffusivities, which we multiplied by our own heat capacities. For 19 oxide and nitride films the median was 0.8 too, but that range was 0.5 to 1.6, and it predicted the changes between one laboratory's films no better than assuming none. In–Zn and In–Ga–Zn oxides read 0.45 to 0.75, and no oxide of Hf or Zr could be checked. Other temperatures are nearly unchecked, and the cold values can be much lower still, as Si₃N₄'s was at 100 K.", "at_300_k_w_per_m_k": 0.665, "along_x_y_and_z_at_300_k_w_per_m_k": [0.64, 0.679, 0.676], "by_temperature_w_per_m_k": {"100 K": 0.358, "150 K": 0.476, "200 K": 0.558, "250 K": 0.618, "300 K": 0.665, "400 K": 0.732, "500 K": 0.775, "600 K": 0.804}}, "dielectric_response": {"method": "Perturbation theory in r²SCAN+rVV10 by our DFT code, on a shifted 2×2×2 mesh, with the ions' part from the harmonic modes at Γ. One soft mode can dominate that part in a cell.", "known_error": "These weren't themselves checked against measurements. In 356 oxide cells both constants were a median 2% above those of a method in VASP, whose static constant erred by about 25% against measured oxides. That one was 1.6 to 1.8 times too high for five of nine films with much La or Zr, and only 0.4 to 0.6 of the four highest measured constants, those of Nb₂O₅, SrTa₂O₆, LaLuO₃ and a bismuth borate.", "electronic_dielectric_constant": 2.61, "static_dielectric_constant": 6.78, "mean_born_charges_e": {"La": 3.83, "O": -1.78, "P": 3.53, "Si": 3.3, "Zr": 4.51}}, "notes_on_the_results": {"remarks": ["One melt gave no relaxation. The relaxation stalled."]}, "run_times": ["r²SCAN+rVV10 relaxation, perturbation theory with a field and Allen–Feldman sums in our DFT code (101 atoms): 482 s on 16 vCPUs (AMD EPYC)."]}